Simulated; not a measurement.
{"formula": "InAlN2", "space_group": "I-42d", "property": "point defect", "of": {"defect": "Si on Al's site"}, "method": {"name": "HSE06 supercell at one k-point, with the atoms held where r²SCAN left them after a search in PBEsol, and corrected for its size", "program": "VASP 6.6.1, with our DFT code for the band gap and the permittivities, and pydefect 0.10.1 for the correction", "known_error": "Twenty donors' levels were 0.13 eV from measured ones on average, but the eight deeper than 0.1 eV were 0.3 off and the worst 1.2."}, "notes": ["Charges from +1 to −1 were calculated, in a supercell of 80 atoms whose images lie 10.3 Å apart. There, at one mean-value k-point, away from Γ, VASP relaxed six defect structures with PBEsol, and then, with r²SCAN, the best at each charge that the defect held. A relaxation stops, often at its first step in the second functional, once it is predicted to gain under 4 meV more in the first or 8 meV in the second, and that gain is counted. One that runs out of steps may have up to 50 meV left. The size correction (after Kumagai and Oba) uses a static permittivity of 10.1 to 10.4 by axis.", "Only the nearest neighbours are listed, so longer bonds may be left out.", "The remaining notes are on the crystal's structure and ground state.", "The gap in r²SCAN is typically 20 to 30% too narrow, by our tests."], "caution": "Some of these results are doubtful; see the notes after them.", "values": {"host_band_gap_eV": 2.54, "stable_charges": [1, 0], "transition_levels": [{"charges": "+1/0", "above_valence_band_eV": 2.51, "below_conduction_band_eV": 0.03, "kind": "shallow donor"}]}, "structure": {"cell": {"a": 4.707, "c": 9.184}, "sites": [["In", "4a", 0, 0, 0], ["Al", "4b", 0, 0, 0.5], ["N", "8d", 0.2985, 0.25, 0.125]], "relaxed_in": "r²SCAN", "starting_structure": "a calculated one from the Alexandria database"}, "ground_state": {"method": "r²SCAN", "program": "our DFT code", "energy_above_hull_meV_per_atom": 35, "magnetic_order": "none"}, "notes_on_the_results": {"notes": ["VASP then ran HSE06 on two of the defect's structures and on the perfect cell, with the atoms held. Those are the states that were stable in r²SCAN or might become so, and the hybrid hasn't tested any other charge. The valence-band top is the perfect cell's highest level, moved by r²SCAN's step from its k-point to the true top, and the gap of 2.5 eV is HSE06's by our DFT code.", "As the Fermi level rises through the gap, the defect's charge goes from +1 to 0. (+1/0) is shallow: no deeper state of its electron was found, and a hydrogen-like model with a calculated band mass of 0.21 free-electron masses binds it by roughly 0.028 eV. No negative state was found to be stable in the gap.", "Counting from the valence-band top, the study from r²SCAN's energies, in the same gap, has (+1/0) shallow, about 0.028 eV from the conduction-band bottom by a hydrogen-like model.", "At a charge of +1, it has 4 N at 1.78 Å, where Al had 4 N at 1.90 Å.", "In HSE06 some of the charge is in a band at a charge of 0, so that state is left out.", "At a charge of −1 the extra electrons spread widely from each of the search's usual starting structures that settled in PBEsol, whose conduction band lies too low. So two distorted starting structures were relaxed again at a k-point where that band lies 0.96 eV higher. None gave a settled structure with those electrons localised in the gap. A DX centre isn't ruled out.", "These further numbers aren't settled. A state at a charge of 0 isn't counted, since some of the charge is in a band. If it is counted, then by HSE06's own states, at +1 and 0, (+1/0) lies 0.44 eV inside the conduction band. The energy of so spread an electron depends on the cell. At its one k-point, the perfect crystal's lowest empty level lies 0.80 eV above the conduction-band bottom, and the electron gains up to 0.13 eV by exchange with itself.", "A shallow level's depth isn't the hybrid's own, since the model takes its mass and permittivity from the study in r²SCAN. HSE06 often makes so wide a gap too narrow, by a few tenths of an eV or, in the widest, by over 2 eV, so levels may lie further from one edge or both than is given, and one just inside the true gap may be missed.", "The remaining notes are on the crystal's structure and ground state.", "Another structure of this formula, one from the Materials Project in space group Pna2_1, lies 22 meV per atom below the crystal."]}, "run_times": {"this_property": ["Our DFT code, r²SCAN single point (8 atoms, 5×5×5 k-mesh): 5 s on 4 vCPUs (AMD EPYC).", "Our DFT code, HSE06 single point (8 atoms, 5×5×5 k-mesh): 16 s on 16 vCPUs (AMD EPYC).", "Our DFT code, r²SCAN single point with band energies (8 atoms, 6×6×6 k-mesh, bands at 4 k-points): 7 s on 4 vCPUs (AMD EPYC).", "Our DFT code, r²SCAN DFPT Γ-point phonons, permittivity and Born charges with their ground state (8 atoms, 128 k-points, further k-points of its own for the field's response): 21 s on 16 vCPUs (AMD EPYC).", "pydefect, finite-size charge corrections, 6 runs: 2 s each on 4 vCPUs (AMD EPYC), summing to 12 s.", "Its runs, timed or not, include those on the perfect crystal, and the semilocal search for the defect's structures."]}}